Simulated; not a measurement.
{"formula": "Ca6In2O", "space_group": "Fm-3m", "property": "surface energy and work function", "of": {"face": "(1 0 0)", "terminations": ["Ca, with 2 In at 0.09 Å beneath it as cut", "Ca4O, with Ca at 2.39 Å beneath it as cut"]}, "method": {"name": "r²SCAN on a slab", "program": "dft", "known_error": "In our r²SCAN tests on four faces of Fe and Ni, work functions were 0.25 to 1.0 eV too low, and Fe's mean surface energy matched measurement; other magnets' are untested."}, "notes": ["The slab was started in the crystal's magnetic order, and no other was tried at the face.", "The surface stress is rough: in our test on one face of a metal, it went from 0.8 to 1.9 N/m with the mesh and the thickness.", "The cut breaks 16.2 Ca–In (3.52 Å) and 2.0 Ca–O (2.39 Å) bonds per nm², for the two new faces together.", "The slab's two sides differ, so its energy and stress are their means, and any pair of numbers is in the order of the terminations.", "The slab is bare and stoichiometric. A learned potential (PET-OMat) chose its cut and starting positions, from which r²SCAN relaxed it, with its middle held. A reconstruction may have been missed, and no other thickness was tried.", "The remaining notes are on the crystal's structure and ground state.", "r²SCAN can give a metal moments that are too large, or that the real one lacks, and can choose the wrong order."], "values": {"mean_surface_energy_J_per_m2": 0.67, "work_function_eV": [2.85, 2.89], "mean_tensile_surface_stress_averaged_over_directions_N_per_m": -0.1, "outer_atoms_move_out_from_slab_middle_A": [{"Ca": 0.2}, {"Ca": -0.19, "O": -0.25}]}, "structure": {"cell": {"a": 9.946}, "sites": [["Ca", "24e", 0.2406, 0, 0], ["In", "8c", 0.25, 0.25, 0.25], ["O", "4a", 0, 0, 0]], "relaxed_in": "r²SCAN", "starting_structure": "a calculated one from the Alexandria database", "slab": {"atoms": 27, "thickness_A": 14.9, "surface_cell": {"a": 7.03, "b": 7.03, "gamma": 90.0}}}, "ground_state": {"method": "r²SCAN", "program": "dft", "energy_above_hull_meV_per_atom": 46, "magnetic_order": "ferromagnetic", "kind_of_order_is_decided_in_this_method": false}, "run_times": {"this_property": ["The learned potential PET-OMat, first guess at the structure, which DFT may not use (9 atoms): 11 s on 4 vCPUs (AMD EPYC).", "The learned potential PET-OMat, screening and relaxations of candidate slabs, 3 runs (at most 96 atoms): from 31 s (1 face) to 2.0 min (7 faces) on 16 vCPUs, summing to 3.6 min.", "r²SCAN relaxation in a fixed cell, 6 runs (spin-polarised, cell with vacuum): from 46 s (18 atoms, 36 k-points, 5 steps) to 6.2 min (27 atoms, 24 k-points, 5 steps) on 16 vCPUs (AMD EPYC), summing to 15 min.", "r²SCAN single point, 8 runs (spin-polarised): from 29 s (18 atoms, 64 k-points, cell with vacuum) to 4.3 min (27 atoms, 64 k-points, cell with vacuum) on 16 vCPUs (AMD EPYC), summing to 17 min.", "Together these used 9.4 vCPU-hours.", "These runs were for 5 cuts of its faces together."]}}